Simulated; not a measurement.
{"material": "ScSi on InGaP₂(001)", "family": "semiconductors under one contact", "design": {"semiconductor": "InGaP2", "face": "(001)", "contact": "ScSi"}, "name": "ScSi on InGaP₂(001)", "semiconductor": "InGaP2", "semiconductor_face": "(001)", "contact": "ScSi", "contact_structure": "CrB type", "contact_space_group": "Cmcm", "spin": "none, so any magnetic order is left out", "terminating_element": null, "segregated_element": null, "method": "Periodic cells of alternating semiconductor and contact, each with two interfaces and its own orientation of the contact, which takes the strain. The learned potential PET-MAD chose each cell's endings and arrangement. Our DFT code then relaxed all but the semiconductor's middle in r²SCAN (PAW, 480 eV). A barrier joins r²SCAN's Fermi level to the bulk's HSE06 band edges through the electrostatic potential in that middle, with spin–orbit coupling in the valence edge. It and the interface energy are means of the cell's two interfaces. The interface energy is against the bulk semiconductor and the strained contact, whose strain energy is the learned potential's, at the chemical potentials given, which are in the middle of any range that is left free, and against the pure element for any added atoms. That with no reservoir has each cell at the potentials that favour it least, of those that the two crystals allow with the difference between the two mixed elements held as given. A relaxation has settled once its forces are under 0.12 eV/Å and the next step promises under 0.03 eV, or once they are under 0.35 eV/Å and two steps have gained under 0.03 eV.", "check_against_measurements": {"summary": "The calculated electron barriers were compared with 84 published values, for cleanly laid metals and a few silicides on 16 semiconductors, and their difference between two semiconductors under one contact was 0.42 eV off (root mean square), or 0.38 eV without two partly finished cases. Diamond, SiC, GaN and ZnO were then set aside, as their barriers had been 0.6 to 1.2 eV off in separate checks of changing the contact, and on the other eleven it was 0.30 eV off, against 0.58 eV for predicting none, with barriers that were 0.16 eV too low on average, and nearly 0.4 eV on ZnS, ZnTe and CdTe. The difference between two contacts on one III–V crystal was worse than predicting none, and so was that between two nitrides or other such compounds on Si or Ge. On Ge, counting a later comparison, six of the seven contacts that were calculated under 0.35 eV measure 0.49 to 0.60. The ordered alloys, InAs, GaSb, AlSb, AlP, BP, BAs, BeTe, CdSe, the polar faces of CdS, compound contacts on any of these but Si and Ge, hole barriers, interface energies and the effect of changing the face are unchecked.", "properties": {"electron barrier": {"bar": "missed, with an error in a change of 0.42 eV, against a bar of 0.40 and 1.50 for predicting no change, once two partly finished cases are counted", "least_change_taken_as_resolved": "0.45 eV"}}, "failed": {"a barrier's change between two contacts on one III–V crystal": "an error in a change of 0.22 eV, against a bar of 0.40 and 0.17 for predicting no change", "a barrier's change between two nitrides or other such compounds on Si or Ge": "an error in a change of 0.36 eV, against a bar of 0.40 and 0.26 for predicting no change"}}, "notes": ["every interface is clean and at 0 K; the search lets the outer 3 to 4 Å of each crystal mix, which for a reactive metal can take up most or all of the contact, as that may be only 11 Å thick", "the search is short and can miss the lowest arrangement, and the barriers have no image lowering or band bending", "the k-mesh is shifted to leave out the zone's centre, so states at a band's very edge aren't sampled; a negative barrier means that the Fermi level lies in the band, and its size is rough", "VASP supplied the band edges' small steps from the k-mesh to the true extrema, and the spin–orbit shift", "the two mixed elements' chemical potentials differ as the energies of formation of InP and GaP do, or as nearly as the contact allows", "InGaP₂ is an ordered crystal, which stands for the alloy with equal parts"], "caution": "Some of these results are doubtful; see the notes after them.", "electron_barrier_eV": 0.61, "hole_barrier_eV": 1.12, "hse06_band_gap_eV": 1.73, "interface_energy_J_per_m2": -0.07, "interface_energy_with_no_reservoir_J_per_m2": 0.93, "values_are": "means over the cells", "cells_without_a_result": 0, "barrier_standard_error_eV": 0.11, "barrier_standard_error_is": "from the difference between a cell's two interfaces", "chemical_potentials_against_the_elements_eV": {"In": -0.35, "Ga": -0.64, "P": -0.35, "Sc": -0.89, "Si": -0.89}, "cells": [{"contact_face": "(110)", "contact_strains_percent": [0.7, -2.3], "area_angstrom2": 96.1, "formula": "Ga24In24P54Sc42Si30", "electron_barrier_eV": 0.81, "hole_barrier_eV": 0.92, "interface_energy_J_per_m2": -0.09, "rough_electron_barriers_at_the_semiconductors_upper_and_lower_faces_from_the_field_in_its_middle_eV": [1.0, 0.62], "k_mesh": [4, 4, 1], "largest_force_eV_per_angstrom": 0.032, "relaxation_settled": true, "thickest_mixed_layer_angstrom": 1.8, "contact_atoms": 72, "contact_atoms_over_3.6_angstrom_from_the_semiconductors": 48, "structure_from_the_learned_potential": {"lattice_angstrom": [[4.002, 8.004, 0.0], [-8.004, 8.004, 0.0], [-0.268, -1.975, 38.101]], "species": ["Si", "Si", "Si", "Si", "Si", "Si", "Si", "Si", "Si", "Si", "Sc", "Sc", "Sc", "Sc", "Sc", "Sc", "Sc", "Sc", "Sc", "Sc", "P", "P", "P", "P", "P", "Ga", "P", "Sc", "In", "In", "In", "In", "In", "In", "P", "P", "P", "P", "P", "P", "Ga", "Ga", "Ga", "Ga", "Ga", "Ga", "P", "P", "P", "P", "P", "P", "In", "In", "In", "In", "In", "In", "P", "P", "P", "P", "P", "P", "Ga", "Ga", "Ga", "Ga", "Ga", "Ga", "P", "P", "P", "P", "P", "P", "In", "In", "In", "In", "In", "In", "P", "P", "P", "P", "P", "P", "Ga", "Ga", "Ga", "Ga", "Ga", "Ga", "P", "P", "P", "P", "P", "P", "In", "In", "In", "In", "In", "In", "P", "P", "P", "P", "P", "P", "Ga", "Ga", "Ga", "Ga", "Sc", "Ga", "P", "P", "P", "P", "P", "P", "Sc", "Sc", "Sc", "Sc", "Sc", "Sc", "Sc", "Sc", "Sc", "Sc", "Si", "Si", "Si", "Si", "Si", "Si", "Si", "Si", "Si", "Si", "Sc", "Sc", "Sc", "Sc", "Sc", "Sc", "Sc", "Sc", "Sc", "Sc", "Si", "Si", "Si", "Si", "Si", "Si", "Si", "Si", "Si", "Si", "Sc", "Sc", "Sc", "Sc", "Sc", "Sc", "Sc", "Sc", "Sc", "Sc"], "cartesian_positions_angstrom": [[-5.957, 11.112, -15.822], [-2.785, 12.696, -15.789], [-1.21, 1.495, -15.772], [-3.575, 6.329, -15.725], [-0.4, 7.884, -15.665], [0.524, 10.044, -15.238], [-0.197, 3.633, -15.217], [-5.016, 13.202, -15.146], [-5.848, 6.806, -15.124], [-2.677, 8.449, -15.109], [-7.001, 9.118, -14.285], [-0.592, 12.314, -14.226], [-3.806, 10.717, -14.109], [1.825, 7.544, -14.061], [-1.493, 5.945, -13.956], [-1.782, 2.756, -13.234], [-0.981, 9.279, -13.041], [-3.225, 13.725, -12.999], [1.549, 4.158, -12.984], [-4.316, 7.535, -12.932], [-5.545, 9.759, -12.313], [-2.144, 11.501, -12.179], [2.618, 6.274, -11.915], [-0.651, 4.556, -11.873], [1.267, 8.966, -11.824], [-3.414, 4.566, -11.802], [-2.225, 7.619, -11.421], [0.21, 6.8, -11.023], [-5.915, 6.262, -10.218], [-2.06, 9.939, -10.031], [-5.954, 10.419, -9.874], [-2.1, 2.501, -9.89], [2.321, 5.164, -9.636], [-2.234, 5.692, -9.567], [-0.03, 1.996, -8.465], [0.079, 6.029, -8.413], [-3.974, 9.967, -8.356], [-0.089, 10.054, -8.369], [-3.766, 13.972, -8.31], [-4.232, 6.036, -8.189], [-4.068, 3.997, -6.977], [-4.015, 8.029, -6.965], [-3.901, 11.979, -7.01], [-0.024, -0.007, -7.086], [0.025, 3.963, -7.062], [0.006, 8.043, -7.06], [-1.992, 11.985, -5.643], [-6.044, 8.034, -5.715], [-5.972, 12.003, -5.756], [1.994, 8.006, -5.749], [-1.991, 4.002, -5.756], [-1.981, 7.999, -5.723], [-2.001, 10.005, -4.164], [-6.003, 6.003, -4.164], [-6.003, 10.005, -4.164], [2.001, 6.003, -4.164], [-2.001, 2.001, -4.164], [-2.001, 6.003, -4.164], [0.0, 10.005, -2.616], [-4.002, 6.003, -2.616], [-4.002, 10.005, -2.616], [-4.002, 14.007, -2.616], [0.0, 2.001, -2.616], [0.0, 6.003, -2.616], [-4.002, 4.002, -1.308], [-4.002, 8.004, -1.308], [-4.002, 12.006, -1.308], [0.0, 0.0, -1.308], [0.0, 4.002, -1.308], [0.0, 8.004, -1.308], [-2.001, 12.006, 0.0], [-6.003, 8.004, 0.0], [-6.003, 12.006, 0.0], [2.001, 8.004, 0.0], [-2.001, 4.002, 0.0], [-2.001, 8.004, 0.0], [-2.001, 10.005, 1.549], [-6.003, 6.003, 1.549], [-6.003, 10.005, 1.549], [2.001, 6.003, 1.549], [-2.001, 2.001, 1.549], [-2.001, 6.003, 1.549], [0.0, 10.005, 3.098], [-4.002, 6.003, 3.098], [-4.002, 10.005, 3.098], [-4.002, 14.007, 3.098], [0.0, 2.001, 3.098], [0.0, 6.003, 3.098], [-4.002, 4.002, 4.406], [-4.002, 8.004, 4.406], [-4.002, 12.006, 4.406], [0.0, 0.0, 4.406], [0.0, 4.002, 4.406], [0.0, 8.004, 4.406], [-2.004, 11.979, 5.695], [-6.038, 7.955, 5.692], [-6.005, 12.118, 5.696], [2.017, 7.984, 5.775], [-1.989, 3.932, 5.703], [-1.973, 8.009, 5.695], [-6.158, 10.058, 7.086], [-2.039, 5.966, 7.171], [-1.908, 9.994, 7.27], [-2.148, 13.947, 7.268], [-1.828, 1.974, 7.356], [2.116, 6.019, 7.44], [-4.11, 9.868, 8.468], [-4.065, 6.0, 8.676], [-0.083, 6.122, 8.767], [0.15, 10.189, 8.92], [0.136, 2.146, 8.931], [-3.935, 13.891, 9.153], [-4.557, 7.996, 9.85], [-0.293, 8.095, 9.964], [-7.286, 8.12, 9.955], [-3.96, 4.266, 10.219], [-3.444, 11.336, 10.389], [-0.086, 4.929, 10.809], [-2.379, 8.768, 10.845], [-2.357, 5.113, 11.791], [-1.633, 12.151, 11.989], [0.695, 7.254, 12.038], [-5.028, 10.571, 12.172], [-0.033, 0.666, 12.154], [-0.665, 9.541, 12.663], [-2.829, 14.482, 12.698], [-1.098, 3.046, 12.71], [1.884, 4.838, 12.756], [-3.783, 8.165, 12.784], [-0.947, 6.332, 13.822], [-4.002, 4.766, 13.854], [2.307, 7.942, 13.904], [-3.257, 11.233, 13.93], [-6.467, 9.573, 13.994], [1.17, 10.27, 14.784], [-4.424, 13.508, 14.829], [-5.226, 7.069, 14.844], [-2.03, 8.677, 14.844], [0.376, 3.874, 14.866], [1.298, 5.976, 15.506], [-1.056, 10.782, 15.502], [-1.87, 4.35, 15.512], [-4.261, 9.186, 15.544], [-7.475, 7.56, 15.56], [-3.022, 6.666, 16.504], [-5.422, 11.495, 16.546], [0.166, 8.282, 16.521], [-2.218, 13.08, 16.52], [-0.636, 1.866, 16.534], [-5.786, 8.199, 17.595], [-0.192, 4.993, 17.594], [-2.572, 9.807, 17.587], [3.001, 6.595, 17.596], [-3.382, 3.392, 17.59], [1.063, 2.496, 18.624], [-1.339, 7.294, 18.613], [-3.726, 12.105, 18.62], [1.859, 8.896, 18.627], [-4.53, 5.692, 18.611], [-1.193, 3.018, 19.234], [-3.597, 7.811, 19.21], [2.008, 4.612, 19.229], [-0.394, 9.418, 19.221], [-2.791, 14.214, 19.219], [-2.341, 5.315, 20.28], [-4.733, 10.12, 20.229], [0.831, 6.894, 20.259], [-1.524, 11.718, 20.265], [0.055, 0.5, 20.243], [-5.107, 6.826, 21.302], [0.506, 3.66, 21.332], [-1.929, 8.428, 21.292], [-4.31, 13.235, 21.317], [1.302, 10.063, 21.317]]}, "structure_relaxed_in_r2scan": {"lattice_angstrom": [[4.002, 8.004, 0.0], [-8.004, 8.004, 0.0], [-0.313, -1.954, 38.076]], "species": ["Si", "Si", "Si", "Si", "Si", "Si", "Si", "Si", "Si", "Si", "Sc", "Sc", "Sc", "Sc", "Sc", "Sc", "Sc", "Sc", "Sc", "Sc", "P", "P", "P", "P", "P", "Ga", "P", "Sc", "In", "In", "In", "In", "In", "In", "P", "P", "P", "P", "P", "P", "Ga", "Ga", "Ga", "Ga", "Ga", "Ga", "P", "P", "P", "P", "P", "P", "In", "In", "In", "In", "In", "In", "P", "P", "P", "P", "P", "P", "Ga", "Ga", "Ga", "Ga", "Ga", "Ga", "P", "P", "P", "P", "P", "P", "In", "In", "In", "In", "In", "In", "P", "P", "P", "P", "P", "P", "Ga", "Ga", "Ga", "Ga", "Ga", "Ga", "P", "P", "P", "P", "P", "P", "In", "In", "In", "In", "In", "In", "P", "P", "P", "P", "P", "P", "Ga", "Ga", "Ga", "Ga", "Sc", "Ga", "P", "P", "P", "P", "P", "P", "Sc", "Sc", "Sc", "Sc", "Sc", "Sc", "Sc", "Sc", "Sc", "Sc", "Si", "Si", "Si", "Si", "Si", "Si", "Si", "Si", "Si", "Si", "Sc", "Sc", "Sc", "Sc", "Sc", "Sc", "Sc", "Sc", "Sc", "Sc", "Si", "Si", "Si", "Si", "Si", "Si", "Si", "Si", "Si", "Si", "Sc", "Sc", "Sc", "Sc", "Sc", "Sc", "Sc", "Sc", "Sc", "Sc"], "cartesian_positions_angstrom": [[-5.927, 11.077, -15.788], [-2.761, 12.672, -15.774], [-1.179, 1.488, -15.752], [-3.531, 6.318, -15.705], [-0.377, 7.874, -15.654], [0.554, 10.029, -15.215], [-0.175, 3.635, -15.16], [-4.995, 13.186, -15.113], [-5.815, 6.804, -15.094], [-2.642, 8.448, -15.064], [-6.991, 9.122, -14.261], [-0.576, 12.311, -14.27], [-3.79, 10.701, -14.091], [1.853, 7.514, -14.075], [-1.434, 5.938, -13.956], [-1.782, 2.757, -13.211], [-0.899, 9.299, -13.028], [-3.2, 13.701, -12.994], [1.585, 4.14, -12.972], [-4.25, 7.492, -12.911], [-5.534, 9.705, -12.274], [-2.12, 11.49, -12.162], [2.655, 6.253, -11.898], [-0.63, 4.57, -11.832], [1.419, 8.853, -11.852], [-3.541, 4.484, -11.828], [-2.165, 7.705, -11.366], [0.248, 6.781, -10.997], [-5.923, 6.295, -10.218], [-2.106, 9.97, -9.997], [-5.998, 10.406, -9.875], [-2.154, 2.493, -9.947], [2.329, 5.146, -9.612], [-2.241, 5.704, -9.676], [-0.082, 2.005, -8.474], [0.056, 6.023, -8.417], [-4.013, 9.979, -8.329], [-0.105, 10.047, -8.375], [-3.753, 13.98, -8.29], [-4.208, 6.027, -8.219], [-4.066, 3.996, -6.993], [-4.021, 8.017, -6.969], [-3.917, 11.989, -6.99], [-0.042, 0.006, -7.084], [0.002, 3.961, -7.068], [-0.008, 8.028, -7.063], [-1.99, 11.988, -5.646], [-6.052, 8.032, -5.718], [-5.99, 12.006, -5.751], [1.983, 8.009, -5.744], [-2.005, 4.003, -5.749], [-1.994, 8.001, -5.722], [-2.001, 10.005, -4.164], [-6.003, 6.003, -4.164], [-6.003, 10.005, -4.164], [2.001, 6.003, -4.164], [-2.001, 2.001, -4.164], [-2.001, 6.003, -4.164], [0.0, 10.005, -2.616], [-4.002, 6.003, -2.616], [-4.002, 10.005, -2.616], [-4.002, 14.007, -2.616], [0.0, 2.001, -2.616], [0.0, 6.003, -2.616], [-4.002, 4.002, -1.308], [-4.002, 8.004, -1.308], [-4.002, 12.006, -1.308], [0.0, 0.0, -1.308], [0.0, 4.002, -1.308], [0.0, 8.004, -1.308], [-2.001, 12.006, 0.0], [-6.003, 8.004, 0.0], [-6.003, 12.006, 0.0], [2.001, 8.004, 0.0], [-2.001, 4.002, 0.0], [-2.001, 8.004, 0.0], [-2.001, 10.005, 1.549], [-6.003, 6.003, 1.549], [-6.003, 10.005, 1.549], [2.001, 6.003, 1.549], [-2.001, 2.001, 1.549], [-2.001, 6.003, 1.549], [0.0, 10.005, 3.098], [-4.002, 6.003, 3.098], [-4.002, 10.005, 3.098], [-4.002, 14.007, 3.098], [0.0, 2.001, 3.098], [0.0, 6.003, 3.098], [-4.002, 4.002, 4.406], [-4.002, 8.004, 4.406], [-4.002, 12.006, 4.406], [0.0, 0.0, 4.406], [0.0, 4.002, 4.406], [0.0, 8.004, 4.406], [-2.002, 11.987, 5.707], [-6.042, 7.969, 5.709], [-5.998, 12.162, 5.683], [2.02, 8.007, 5.772], [-1.994, 3.946, 5.702], [-1.97, 8.001, 5.696], [-6.114, 10.108, 7.062], [-2.011, 5.967, 7.192], [-1.877, 9.986, 7.271], [-2.127, 13.951, 7.298], [-1.889, 2.0, 7.35], [2.12, 6.061, 7.439], [-4.08, 9.871, 8.45], [-4.036, 5.966, 8.7], [-0.051, 5.993, 8.775], [0.127, 10.105, 8.962], [0.131, 2.16, 8.887], [-3.933, 13.932, 9.158], [-4.515, 7.999, 9.824], [-0.28, 7.96, 10.011], [-7.217, 8.137, 9.986], [-3.929, 4.217, 10.245], [-3.454, 11.346, 10.392], [0.144, 4.224, 10.406], [-2.37, 8.722, 10.863], [-2.264, 5.031, 11.756], [-1.648, 12.197, 11.966], [0.716, 7.296, 12.061], [-5.04, 10.586, 12.147], [-0.03, 0.698, 12.134], [-0.664, 9.571, 12.686], [-2.894, 14.477, 12.74], [-1.118, 3.043, 12.809], [1.807, 4.855, 12.748], [-3.819, 8.228, 12.809], [-0.977, 6.338, 13.763], [-3.986, 4.751, 13.808], [2.305, 7.96, 13.91], [-3.27, 11.233, 13.912], [-6.484, 9.583, 13.995], [1.146, 10.262, 14.812], [-4.459, 13.5, 14.82], [-5.241, 7.061, 14.827], [-2.041, 8.686, 14.853], [0.37, 3.891, 14.886], [1.27, 6.012, 15.503], [-1.08, 10.815, 15.489], [-1.892, 4.376, 15.502], [-4.287, 9.205, 15.541], [-7.497, 7.57, 15.544], [-3.056, 6.699, 16.507], [-5.443, 11.529, 16.548], [0.136, 8.313, 16.531], [-2.244, 13.109, 16.52], [-0.664, 1.896, 16.533], [-5.803, 8.192, 17.588], [-0.204, 4.995, 17.591], [-2.577, 9.804, 17.58], [2.991, 6.593, 17.595], [-3.395, 3.394, 17.583], [1.046, 2.497, 18.608], [-1.357, 7.298, 18.603], [-3.738, 12.104, 18.606], [1.846, 8.9, 18.616], [-4.547, 5.696, 18.602], [-1.215, 3.04, 19.238], [-3.62, 7.834, 19.214], [1.988, 4.628, 19.232], [-0.413, 9.438, 19.229], [-2.817, 14.233, 19.233], [-2.364, 5.349, 20.277], [-4.768, 10.143, 20.228], [0.803, 6.92, 20.255], [-1.549, 11.748, 20.272], [0.032, 0.534, 20.25], [-5.11, 6.827, 21.303], [0.501, 3.653, 21.335], [-1.938, 8.422, 21.284], [-4.327, 13.222, 21.32], [1.298, 10.053, 21.312]]}}, {"contact_face": "(021)", "contact_strains_percent": [0.3, -2.5], "area_angstrom2": 96.1, "formula": "Ga24In25P55Sc42Si32", "electron_barrier_eV": 0.51, "hole_barrier_eV": 1.23, "interface_energy_J_per_m2": -0.03, "rough_electron_barriers_at_the_semiconductors_upper_and_lower_faces_from_the_field_in_its_middle_eV": [0.28, 0.73], "k_mesh": [4, 2, 1], "largest_force_eV_per_angstrom": 0.081, "relaxation_settled": true, "thickest_mixed_layer_angstrom": 1.7, "contact_atoms": 74, "contact_atoms_over_3.6_angstrom_from_the_semiconductors": 48, "structure_from_the_learned_potential": {"lattice_angstrom": [[8.004, 0.0, 0.0], [0.0, 12.006, 0.0], [3.943, -4.332, 38.67]], "species": ["Sc", "Sc", "Sc", "Sc", "Sc", "Sc", "Sc", "Sc", "Si", "Si", "Si", "Si", "Si", "Si", "Si", "Si", "Sc", "Sc", "Sc", "Sc", "Sc", "Sc", "Sc", "Sc", "P", "P", "P", "P", "P", "P", "P", "In", "Sc", "In", "In", "In", "In", "In", "P", "P", "P", "P", "P", "P", "Ga", "Ga", "Ga", "Ga", "Ga", "Ga", "P", "P", "P", "P", "P", "P", "In", "In", "In", "In", "In", "In", "P", "P", "P", "P", "P", "P", "Ga", "Ga", "Ga", "Ga", "Ga", "Ga", "P", "P", "P", "P", "P", "P", "In", "In", "In", "In", "In", "In", "P", "P", "P", "P", "P", "P", "Ga", "Ga", "Ga", "Ga", "Ga", "Ga", "P", "P", "P", "P", "P", "P", "In", "In", "In", "In", "In", "In", "P", "P", "P", "P", "P", "P", "Ga", "Ga", "Ga", "Ga", "Ga", "Ga", "Sc", "P", "P", "P", "P", "P", "P", "In", "Sc", "Sc", "Sc", "Sc", "Sc", "Sc", "Sc", "Sc", "Si", "Si", "Si", "Si", "Si", "Si", "Si", "Si", "Sc", "Sc", "Sc", "Sc", "Sc", "Sc", "Sc", "Sc", "Si", "Si", "Si", "Si", "Si", "Si", "Si", "Si", "Sc", "Sc", "Sc", "Sc", "Sc", "Sc", "Sc", "Sc", "Si", "Si", "Si", "Si", "Si", "Si", "Si", "Si"], "cartesian_positions_angstrom": [[6.047, 8.229, -16.442], [2.045, 8.238, -16.43], [4.078, 2.246, -16.395], [0.013, 2.248, -16.391], [2.043, 4.969, -16.294], [6.046, 4.932, -16.277], [0.04, 10.995, -16.272], [4.05, 10.995, -16.271], [2.042, 0.485, -15.136], [6.049, 0.501, -15.131], [0.022, 6.495, -15.13], [4.065, 6.491, -15.127], [2.046, 2.832, -14.704], [0.019, 8.849, -14.665], [4.073, 8.844, -14.667], [6.05, 2.769, -14.454], [0.052, 4.332, -13.429], [4.03, 4.333, -13.424], [2.054, 10.296, -13.423], [6.043, 10.338, -13.329], [2.043, 7.158, -13.291], [3.951, 1.105, -13.263], [0.151, 1.085, -13.215], [6.043, 7.087, -13.158], [0.013, 8.782, -12.414], [4.078, 8.791, -12.411], [2.047, 2.889, -12.104], [2.029, 5.077, -11.861], [6.042, 4.728, -11.747], [6.087, 0.425, -11.683], [2.042, 11.915, -11.395], [6.085, 2.582, -10.215], [4.23, 11.755, -10.116], [1.93, 9.437, -9.975], [6.137, 9.275, -10.013], [6.035, 6.43, -9.831], [2.004, 6.535, -9.751], [1.874, 1.975, -9.738], [4.101, 1.947, -8.477], [4.028, 9.949, -8.349], [-0.004, 9.979, -8.382], [7.837, 2.084, -8.351], [4.033, 5.996, -8.332], [8.005, 6.033, -8.288], [-0.064, -0.016, -7.117], [0.01, 4.048, -7.012], [0.014, 8.03, -6.997], [4.001, 11.963, -6.985], [4.02, 4.017, -7.037], [4.031, 7.937, -6.962], [6.001, -0.001, -5.725], [6.006, 3.992, -5.722], [6.026, 8.013, -5.694], [1.955, 12.022, -5.776], [2.023, 3.98, -5.736], [2.019, 8.014, -5.703], [6.003, 10.005, -4.164], [6.003, 2.001, -4.164], [6.003, 6.003, -4.164], [2.001, 10.005, -4.164], [2.001, 2.001, -4.164], [2.001, 6.003, -4.164], [8.004, 10.005, -2.616], [0.0, 2.001, -2.616], [0.0, 6.003, -2.616], [4.002, 10.005, -2.616], [4.002, 2.001, -2.616], [4.002, 6.003, -2.616], [0.0, 0.0, -1.308], [0.0, 4.002, -1.308], [0.0, 8.004, -1.308], [4.002, 12.006, -1.308], [4.002, 4.002, -1.308], [4.002, 8.004, -1.308], [6.003, 0.0, 0.0], [6.003, 4.002, 0.0], [6.003, 8.004, 0.0], [2.001, 12.006, 0.0], [2.001, 4.002, 0.0], [2.001, 8.004, 0.0], [6.003, 10.005, 1.549], [6.003, 2.001, 1.549], [6.003, 6.003, 1.549], [2.001, 10.005, 1.549], [2.001, 2.001, 1.549], [2.001, 6.003, 1.549], [8.004, 10.005, 3.098], [0.0, 2.001, 3.098], [0.0, 6.003, 3.098], [4.002, 10.005, 3.098], [4.002, 2.001, 3.098], [4.002, 6.003, 3.098], [0.0, 0.0, 4.406], [0.0, 4.002, 4.406], [0.0, 8.004, 4.406], [4.002, 12.006, 4.406], [4.002, 4.002, 4.406], [4.002, 8.004, 4.406], [6.004, 0.005, 5.728], [6.004, 3.98, 5.724], [6.003, 8.002, 5.68], [2.002, 12.03, 5.766], [2.002, 3.963, 5.762], [2.002, 8.004, 5.694], [5.997, 6.01, 7.204], [5.999, 9.987, 7.218], [1.997, 6.011, 7.225], [1.999, 9.99, 7.242], [6.002, 1.994, 7.275], [2.001, 1.995, 7.375], [7.988, 6.076, 8.73], [4.008, 6.073, 8.734], [7.989, 9.906, 8.752], [4.011, 9.911, 8.755], [4.066, 1.988, 9.027], [7.94, 1.985, 9.027], [3.985, 4.247, 10.159], [0.006, 4.255, 10.16], [3.991, 11.745, 10.178], [7.993, 7.98, 10.173], [0.002, 11.734, 10.179], [4.009, 7.98, 10.174], [6.013, 2.003, 11.018], [1.999, 7.941, 11.402], [6.002, 7.954, 11.408], [1.998, 4.527, 11.518], [1.998, 11.488, 11.532], [5.998, 4.452, 11.608], [5.997, 11.565, 11.643], [1.965, 1.999, 11.99], [5.988, 9.593, 13.366], [4.024, 3.656, 13.385], [7.944, 3.663, 13.393], [1.986, 9.599, 13.384], [4.022, 0.358, 13.441], [5.989, 6.373, 13.454], [7.951, 0.354, 13.451], [1.988, 6.363, 13.48], [5.986, 1.903, 14.51], [3.988, 7.867, 14.596], [7.988, 7.865, 14.597], [1.987, 1.859, 14.668], [3.988, 10.212, 15.147], [7.985, 10.21, 15.149], [1.985, 4.181, 15.224], [5.984, 4.183, 15.24], [5.988, 11.74, 16.302], [3.986, 5.723, 16.317], [7.988, 5.722, 16.317], [1.986, 11.716, 16.314], [1.985, 8.446, 16.47], [7.967, 2.435, 16.479], [5.987, 8.448, 16.47], [4.005, 2.436, 16.48], [1.985, 3.969, 17.612], [5.987, 3.973, 17.623], [3.988, 9.976, 17.586], [7.985, 9.976, 17.588], [1.985, 6.299, 18.164], [5.987, 6.301, 18.166], [3.986, 0.287, 18.159], [7.989, 0.287, 18.159], [1.986, 1.812, 19.297], [5.988, 1.81, 19.3], [3.989, 7.83, 19.303], [7.986, 7.83, 19.305], [1.984, 10.533, 19.422], [5.986, 10.538, 19.42], [3.986, 4.541, 19.446], [7.988, 4.541, 19.446], [1.985, 6.069, 20.561], [5.987, 6.075, 20.569], [3.983, 0.048, 20.556], [7.99, 0.049, 20.558], [1.987, 8.384, 21.137], [5.986, 8.402, 21.138], [3.981, 2.371, 21.128], [7.994, 2.371, 21.129]]}, "structure_relaxed_in_r2scan": {"lattice_angstrom": [[8.004, 0.0, 0.0], [0.0, 12.006, 0.0], [3.947, -4.305, 38.664]], "species": ["Sc", "Sc", "Sc", "Sc", "Sc", "Sc", "Sc", "Sc", "Si", "Si", "Si", "Si", "Si", "Si", "Si", "Si", "Sc", "Sc", "Sc", "Sc", "Sc", "Sc", "Sc", "Sc", "P", "P", "P", "P", "P", "P", "P", "In", "Sc", "In", "In", "In", "In", "In", "P", "P", "P", "P", "P", "P", "Ga", "Ga", "Ga", "Ga", "Ga", "Ga", "P", "P", "P", "P", "P", "P", "In", "In", "In", "In", "In", "In", "P", "P", "P", "P", "P", "P", "Ga", "Ga", "Ga", "Ga", "Ga", "Ga", "P", "P", "P", "P", "P", "P", "In", "In", "In", "In", "In", "In", "P", "P", "P", "P", "P", "P", "Ga", "Ga", "Ga", "Ga", "Ga", "Ga", "P", "P", "P", "P", "P", "P", "In", "In", "In", "In", "In", "In", "P", "P", "P", "P", "P", "P", "Ga", "Ga", "Ga", "Ga", "Ga", "Ga", "Sc", "P", "P", "P", "P", "P", "P", "In", "Sc", "Sc", "Sc", "Sc", "Sc", "Sc", "Sc", "Sc", "Si", "Si", "Si", "Si", "Si", "Si", "Si", "Si", "Sc", "Sc", "Sc", "Sc", "Sc", "Sc", "Sc", "Sc", "Si", "Si", "Si", "Si", "Si", "Si", "Si", "Si", "Sc", "Sc", "Sc", "Sc", "Sc", "Sc", "Sc", "Sc", "Si", "Si", "Si", "Si", "Si", "Si", "Si", "Si"], "cartesian_positions_angstrom": [[6.045, 8.247, -16.378], [2.047, 8.246, -16.381], [4.075, 2.258, -16.361], [0.002, 2.255, -16.36], [2.043, 5.014, -16.267], [6.043, 4.969, -16.266], [0.03, 11.025, -16.28], [4.047, 11.033, -16.272], [2.026, 0.514, -15.12], [6.049, 0.522, -15.115], [0.011, 6.508, -15.063], [4.075, 6.522, -15.049], [2.033, 2.886, -14.697], [0.026, 8.888, -14.638], [4.073, 8.912, -14.62], [6.048, 2.801, -14.455], [0.048, 4.354, -13.382], [4.037, 4.34, -13.378], [2.043, 10.323, -13.405], [6.081, 10.366, -13.296], [2.045, 7.236, -13.215], [3.93, 1.112, -13.265], [0.129, 1.108, -13.194], [6.052, 7.138, -13.072], [0.036, 8.826, -12.359], [4.075, 8.861, -12.324], [2.038, 2.876, -12.124], [2.04, 5.09, -11.871], [6.044, 4.655, -11.671], [6.029, 0.467, -11.724], [1.947, 11.991, -11.488], [6.014, 2.492, -10.151], [4.158, 11.14, -10.678], [1.882, 9.32, -9.966], [6.223, 9.158, -10.077], [6.041, 6.37, -9.799], [2.005, 6.463, -9.721], [1.957, 1.934, -9.735], [4.098, 2.031, -8.42], [4.049, 9.954, -8.408], [-0.014, 9.946, -8.372], [7.874, 2.063, -8.377], [4.033, 5.989, -8.29], [8.011, 5.989, -8.246], [-0.047, -0.02, -7.117], [0.009, 4.005, -6.996], [0.014, 8.009, -6.986], [4.025, 11.98, -7.082], [4.002, 4.001, -7.018], [4.024, 7.979, -7.002], [6.0, -0.006, -5.734], [6.0, 3.994, -5.701], [6.013, 8.013, -5.688], [1.983, 12.019, -5.781], [2.011, 3.989, -5.702], [2.023, 8.013, -5.693], [6.003, 10.005, -4.164], [6.003, 2.001, -4.164], [6.003, 6.003, -4.164], [2.001, 10.005, -4.164], [2.001, 2.001, -4.164], [2.001, 6.003, -4.164], [8.004, 10.005, -2.616], [0.0, 2.001, -2.616], [0.0, 6.003, -2.616], [4.002, 10.005, -2.616], [4.002, 2.001, -2.616], [4.002, 6.003, -2.616], [0.0, 0.0, -1.308], [0.0, 4.002, -1.308], [0.0, 8.004, -1.308], [4.002, 12.006, -1.308], [4.002, 4.002, -1.308], [4.002, 8.004, -1.308], [6.003, 0.0, 0.0], [6.003, 4.002, 0.0], [6.003, 8.004, 0.0], [2.001, 12.006, 0.0], [2.001, 4.002, 0.0], [2.001, 8.004, 0.0], [6.003, 10.005, 1.549], [6.003, 2.001, 1.549], [6.003, 6.003, 1.549], [2.001, 10.005, 1.549], [2.001, 2.001, 1.549], [2.001, 6.003, 1.549], [8.004, 10.005, 3.098], [0.0, 2.001, 3.098], [0.0, 6.003, 3.098], [4.002, 10.005, 3.098], [4.002, 2.001, 3.098], [4.002, 6.003, 3.098], [0.0, 0.0, 4.406], [0.0, 4.002, 4.406], [0.0, 8.004, 4.406], [4.002, 12.006, 4.406], [4.002, 4.002, 4.406], [4.002, 8.004, 4.406], [6.002, -0.001, 5.716], [6.002, 3.978, 5.715], [6.002, 7.996, 5.686], [2.0, 12.027, 5.753], [2.0, 3.961, 5.75], [2.001, 7.999, 5.697], [5.998, 5.995, 7.224], [5.998, 9.99, 7.232], [1.997, 5.996, 7.241], [1.997, 9.994, 7.253], [5.999, 1.986, 7.282], [1.996, 1.99, 7.379], [7.99, 6.047, 8.737], [4.007, 6.046, 8.739], [7.988, 9.919, 8.754], [4.009, 9.921, 8.756], [4.058, 1.982, 9.009], [7.938, 1.981, 9.009], [3.98, 4.207, 10.18], [0.006, 4.209, 10.179], [3.99, 11.772, 10.182], [7.993, 7.974, 10.165], [-0.003, 11.768, 10.181], [4.001, 7.974, 10.165], [5.998, 2.012, 11.082], [1.994, 7.949, 11.376], [5.996, 7.947, 11.378], [1.992, 4.567, 11.55], [1.993, 11.443, 11.539], [5.994, 4.491, 11.636], [5.995, 11.532, 11.642], [1.98, 1.992, 11.95], [5.991, 9.563, 13.35], [4.029, 3.633, 13.368], [7.949, 3.635, 13.372], [1.987, 9.568, 13.362], [4.028, 0.355, 13.423], [5.99, 6.394, 13.456], [7.951, 0.353, 13.428], [1.989, 6.388, 13.467], [5.988, 1.892, 14.521], [3.992, 7.891, 14.566], [7.989, 7.89, 14.566], [1.988, 1.851, 14.656], [3.991, 10.233, 15.13], [7.988, 10.232, 15.132], [1.988, 4.182, 15.21], [5.988, 4.188, 15.227], [5.99, 11.738, 16.311], [3.987, 5.722, 16.318], [7.99, 5.721, 16.319], [1.987, 11.718, 16.334], [1.988, 8.475, 16.447], [7.972, 2.452, 16.479], [5.99, 8.474, 16.443], [4.006, 2.453, 16.479], [1.986, 3.983, 17.628], [5.989, 3.981, 17.643], [3.993, 9.979, 17.605], [7.985, 9.978, 17.607], [1.987, 6.321, 18.146], [5.989, 6.32, 18.156], [3.987, 0.308, 18.166], [7.99, 0.308, 18.168], [1.986, 1.825, 19.32], [5.989, 1.828, 19.339], [3.989, 7.836, 19.31], [7.987, 7.837, 19.311], [1.986, 10.578, 19.407], [5.989, 10.585, 19.4], [3.983, 4.592, 19.45], [7.992, 4.592, 19.45], [1.984, 6.112, 20.57], [5.988, 6.119, 20.577], [3.984, 0.089, 20.577], [7.994, 0.088, 20.583], [1.987, 8.434, 21.134], [5.985, 8.446, 21.133], [3.978, 2.418, 21.16], [8.003, 2.42, 21.164]]}}, {"contact_face": "(110)", "contact_strains_percent": [6.1, 3.0], "area_angstrom2": 64.1, "formula": "Ga16In17P35Sc27Si18", "electron_barrier_eV": 0.43, "hole_barrier_eV": 1.3, "interface_energy_J_per_m2": -0.2, "rough_electron_barriers_at_the_semiconductors_upper_and_lower_faces_from_the_field_in_its_middle_eV": [0.16, 0.7], "k_mesh": [6, 2, 1], "largest_force_eV_per_angstrom": 0.061, "relaxation_settled": true, "thickest_mixed_layer_angstrom": 1.8, "contact_atoms": 45, "contact_atoms_over_3.6_angstrom_from_the_semiconductors": 29, "structure_from_the_learned_potential": {"lattice_angstrom": [[4.002, 4.002, 0.0], [-8.004, 8.004, 0.0], [-3.546, 2.404, 37.59]], "species": ["Si", "Si", "Si", "Si", "Si", "Si", "Sc", "Sc", "Sc", "Sc", "Sc", "Sc", "P", "P", "P", "In", "Sc", "Sc", "In", "In", "In", "P", "P", "P", "P", "Ga", "Ga", "Ga", "Ga", "P", "P", "P", "P", "In", "In", "In", "In", "P", "P", "P", "P", "Ga", "Ga", "Ga", "Ga", "P", "P", "P", "P", "In", "In", "In", "In", "P", "P", "P", "P", "Ga", "Ga", "Ga", "Ga", "P", "P", "P", "P", "In", "In", "In", "In", "P", "P", "P", "P", "Ga", "Ga", "Ga", "Ga", "Sc", "P", "P", "In", "P", "P", "Sc", "Sc", "Sc", "Sc", "Sc", "Sc", "Si", "Si", "Si", "Si", "Si", "Si", "Sc", "Sc", "Sc", "Sc", "Sc", "Sc", "Si", "Si", "Si", "Si", "Si", "Si", "Sc", "Sc", "Sc", "Sc", "Sc", "Sc"], "cartesian_positions_angstrom": [[-6.157, 7.882, -15.371], [-0.857, 2.561, -15.342], [-3.471, 5.221, -15.312], [3.464, 4.167, -14.76], [-1.84, 9.473, -14.713], [0.759, 6.872, -14.625], [-3.837, 7.592, -13.827], [1.482, 2.241, -13.841], [-1.139, 4.885, -13.704], [-3.079, 10.854, -12.78], [2.199, 5.488, -12.731], [-0.514, 8.359, -12.553], [-5.05, 9.158, -12.081], [-2.434, 6.366, -11.967], [0.314, 3.626, -11.972], [0.466, 0.798, -10.772], [-3.867, 7.831, -10.313], [2.183, 3.03, -10.204], [-2.025, 9.976, -10.007], [-2.092, 2.327, -9.847], [-1.967, 5.15, -9.736], [-4.118, 9.952, -8.435], [0.184, 2.077, -8.436], [-4.034, 6.056, -8.311], [-0.048, 5.973, -8.276], [-0.06, 7.994, -7.013], [-4.037, 8.057, -6.976], [0.065, 0.029, -7.12], [0.064, 4.028, -6.96], [-2.03, 8.016, -5.707], [-6.029, 8.0, -5.714], [2.083, 4.002, -5.729], [-2.006, 3.99, -5.738], [-2.001, 6.003, -4.164], [-6.003, 6.003, -4.164], [2.001, 2.001, -4.164], [2.001, 6.003, -4.164], [0.0, 6.003, -2.616], [-4.002, 6.003, -2.616], [-4.002, 10.005, -2.616], [0.0, 2.001, -2.616], [0.0, 8.004, -1.308], [-4.002, 8.004, -1.308], [0.0, 0.0, -1.308], [0.0, 4.002, -1.308], [-2.001, 8.004, 0.0], [-6.003, 8.004, 0.0], [2.001, 4.002, 0.0], [-2.001, 4.002, 0.0], [-2.001, 6.003, 1.549], [-6.003, 6.003, 1.549], [2.001, 2.001, 1.549], [2.001, 6.003, 1.549], [0.0, 6.003, 3.098], [-4.002, 6.003, 3.098], [-4.002, 10.005, 3.098], [0.0, 2.001, 3.098], [0.0, 8.004, 4.406], [-4.002, 8.004, 4.406], [0.0, 0.0, 4.406], [0.0, 4.002, 4.406], [-2.005, 7.964, 5.733], [-6.0, 8.031, 5.737], [2.002, 3.986, 5.718], [-1.998, 4.008, 5.72], [-1.993, 1.996, 7.214], [-2.013, 9.996, 7.205], [2.016, 2.028, 7.298], [-2.022, 5.97, 7.299], [-4.062, 5.91, 8.817], [-3.961, 10.068, 8.834], [0.044, 5.884, 8.851], [-0.033, 2.099, 8.871], [-4.017, 7.981, 9.987], [-0.174, 7.926, 10.142], [-7.822, 8.055, 10.158], [-0.01, 4.012, 10.494], [-2.001, 2.01, 10.749], [-2.162, 7.466, 11.3], [-5.852, 8.488, 11.374], [-5.941, 5.963, 12.138], [3.23, 4.521, 12.37], [-3.229, 3.496, 12.374], [1.348, 2.638, 12.925], [-1.328, 5.39, 12.925], [-3.952, 8.014, 13.144], [-1.953, 2.042, 14.172], [-7.322, 7.422, 14.211], [-4.57, 4.662, 14.271], [0.111, 4.107, 15.0], [-5.24, 9.488, 15.094], [-2.543, 6.719, 15.11], [0.388, 1.737, 15.682], [-4.956, 7.064, 15.706], [-2.245, 4.366, 15.708], [2.448, 3.8, 16.65], [-0.193, 6.433, 16.651], [-2.886, 9.111, 16.644], [-0.829, 3.15, 17.726], [-3.516, 5.806, 17.724], [-6.192, 8.487, 17.722], [1.222, 5.208, 18.694], [-1.459, 7.872, 18.683], [-4.123, 10.539, 18.681], [1.496, 2.808, 19.263], [-1.183, 5.485, 19.268], [-3.856, 8.144, 19.258], [-0.436, 0.852, 20.226], [-3.132, 3.548, 20.214], [-5.81, 6.201, 20.23], [0.26, 4.229, 21.295], [-2.446, 6.928, 21.309], [-5.084, 9.558, 21.306]]}, "structure_relaxed_in_r2scan": {"lattice_angstrom": [[4.002, 4.002, 0.0], [-8.004, 8.004, 0.0], [-3.502, 2.437, 37.621]], "species": ["Si", "Si", "Si", "Si", "Si", "Si", "Sc", "Sc", "Sc", "Sc", "Sc", "Sc", "P", "P", "P", "In", "Sc", "Sc", "In", "In", "In", "P", "P", "P", "P", "Ga", "Ga", "Ga", "Ga", "P", "P", "P", "P", "In", "In", "In", "In", "P", "P", "P", "P", "Ga", "Ga", "Ga", "Ga", "P", "P", "P", "P", "In", "In", "In", "In", "P", "P", "P", "P", "Ga", "Ga", "Ga", "Ga", "P", "P", "P", "P", "In", "In", "In", "In", "P", "P", "P", "P", "Ga", "Ga", "Ga", "Ga", "Sc", "P", "P", "In", "P", "P", "Sc", "Sc", "Sc", "Sc", "Sc", "Sc", "Si", "Si", "Si", "Si", "Si", "Si", "Sc", "Sc", "Sc", "Sc", "Sc", "Sc", "Si", "Si", "Si", "Si", "Si", "Si", "Sc", "Sc", "Sc", "Sc", "Sc", "Sc"], "cartesian_positions_angstrom": [[-6.139, 7.916, -15.371], [-0.84, 2.579, -15.352], [-3.472, 5.236, -15.317], [3.463, 4.173, -14.772], [-1.858, 9.468, -14.733], [0.764, 6.854, -14.636], [-3.863, 7.587, -13.801], [1.473, 2.246, -13.799], [-1.135, 4.875, -13.722], [-3.057, 10.892, -12.798], [2.25, 5.498, -12.731], [-0.531, 8.363, -12.584], [-5.002, 9.193, -12.066], [-2.426, 6.357, -11.978], [0.329, 3.668, -11.949], [0.502, 0.764, -10.74], [-3.83, 7.806, -10.34], [2.185, 3.023, -10.258], [-2.046, 9.997, -9.983], [-2.093, 2.298, -9.86], [-1.979, 5.123, -9.744], [-4.13, 9.956, -8.421], [0.152, 2.052, -8.413], [-4.035, 6.05, -8.312], [-0.051, 5.963, -8.276], [-0.064, 7.978, -7.02], [-4.039, 8.049, -6.987], [0.05, 0.018, -7.105], [0.056, 4.014, -6.97], [-2.034, 8.017, -5.694], [-6.024, 7.999, -5.701], [2.068, 4.003, -5.712], [-2.016, 3.99, -5.726], [-2.001, 6.003, -4.164], [-6.003, 6.003, -4.164], [2.001, 2.001, -4.164], [2.001, 6.003, -4.164], [0.0, 6.003, -2.616], [-4.002, 6.003, -2.616], [-4.002, 10.005, -2.616], [0.0, 2.001, -2.616], [0.0, 8.004, -1.308], [-4.002, 8.004, -1.308], [0.0, 0.0, -1.308], [0.0, 4.002, -1.308], [-2.001, 8.004, 0.0], [-6.003, 8.004, 0.0], [2.001, 4.002, 0.0], [-2.001, 4.002, 0.0], [-2.001, 6.003, 1.549], [-6.003, 6.003, 1.549], [2.001, 2.001, 1.549], [2.001, 6.003, 1.549], [0.0, 6.003, 3.098], [-4.002, 6.003, 3.098], [-4.002, 10.005, 3.098], [0.0, 2.001, 3.098], [0.0, 8.004, 4.406], [-4.002, 8.004, 4.406], [0.0, 0.0, 4.406], [0.0, 4.002, 4.406], [-2.007, 7.977, 5.721], [-6.001, 8.027, 5.727], [1.999, 3.99, 5.719], [-1.997, 4.012, 5.719], [-1.992, 2.0, 7.242], [-2.013, 9.999, 7.223], [2.005, 2.02, 7.312], [-2.013, 5.985, 7.308], [-4.055, 5.94, 8.822], [-3.967, 10.058, 8.842], [0.029, 5.924, 8.856], [-0.024, 2.084, 8.883], [-4.013, 7.993, 10.022], [-0.176, 7.963, 10.176], [-7.812, 8.042, 10.181], [-0.056, 4.035, 10.486], [-2.007, 2.008, 10.729], [-2.16, 7.424, 11.322], [-5.857, 8.528, 11.392], [-5.922, 5.964, 12.102], [3.212, 4.514, 12.346], [-3.266, 3.43, 12.38], [1.347, 2.639, 12.891], [-1.379, 5.334, 12.884], [-3.958, 8.007, 13.122], [-1.942, 2.029, 14.131], [-7.321, 7.424, 14.156], [-4.566, 4.658, 14.221], [0.094, 4.079, 14.981], [-5.23, 9.492, 15.076], [-2.557, 6.705, 15.087], [0.365, 1.682, 15.672], [-4.969, 7.04, 15.674], [-2.283, 4.323, 15.7], [2.433, 3.784, 16.654], [-0.209, 6.419, 16.653], [-2.897, 9.096, 16.642], [-0.815, 3.158, 17.691], [-3.501, 5.817, 17.692], [-6.166, 8.505, 17.692], [1.247, 5.235, 18.694], [-1.433, 7.895, 18.683], [-4.092, 10.565, 18.689], [1.486, 2.803, 19.265], [-1.192, 5.472, 19.255], [-3.861, 8.132, 19.262], [-0.435, 0.863, 20.253], [-3.127, 3.552, 20.237], [-5.794, 6.203, 20.263], [0.292, 4.28, 21.281], [-2.394, 6.956, 21.302], [-5.039, 9.599, 21.308]]}}, {"contact_face": "(021)", "contact_strains_percent": [5.7, 2.8], "area_angstrom2": 80.1, "formula": "Ga20In19P45Sc32Si24", "electron_barrier_eV": 0.7, "hole_barrier_eV": 1.03, "interface_energy_J_per_m2": 0.05, "rough_electron_barriers_at_the_semiconductors_upper_and_lower_faces_from_the_field_in_its_middle_eV": [0.83, 0.57], "k_mesh": [4, 4, 1], "largest_force_eV_per_angstrom": 0.059, "relaxation_settled": true, "thickest_mixed_layer_angstrom": 1.4, "contact_atoms": 56, "contact_atoms_over_3.6_angstrom_from_the_semiconductors": 34, "structure_from_the_learned_potential": {"lattice_angstrom": [[4.002, 8.004, 0.0], [-8.004, 4.002, 0.0], [2.955, 2.855, 37.814]], "species": ["Sc", "Sc", "Sc", "Sc", "Sc", "Sc", "Si", "Si", "Si", "Si", "Si", "Si", "Sc", "Sc", "Sc", "Sc", "Sc", "Sc", "P", "P", "P", "P", "P", "Sc", "In", "In", "In", "In", "P", "P", "P", "P", "P", "Ga", "Ga", "Ga", "Ga", "Ga", "P", "P", "P", "P", "P", "In", "In", "In", "In", "In", "P", "P", "P", "P", "P", "Ga", "Ga", "Ga", "Ga", "Ga", "P", "P", "P", "P", "P", "In", "In", "In", "In", "In", "P", "P", "P", "P", "P", "Ga", "Ga", "Ga", "Ga", "Ga", "P", "P", "P", "P", "P", "In", "In", "In", "In", "In", "P", "P", "P", "P", "P", "Ga", "Ga", "Ga", "Ga", "Ga", "P", "P", "P", "Sc", "P", "P", "Sc", "Sc", "Sc", "Sc", "Sc", "Sc", "Si", "Si", "Si", "Si", "Si", "Si", "Sc", "Sc", "Sc", "Sc", "Sc", "Sc", "Si", "Si", "Si", "Si", "Si", "Si", "Sc", "Sc", "Sc", "Sc", "Sc", "Sc", "Si", "Si", "Si", "Si", "Si", "Si"], "cartesian_positions_angstrom": [[0.361, 9.094, -15.887], [-3.64, 7.762, -15.879], [0.332, 2.429, -15.858], [-2.581, 4.532, -15.716], [-2.609, 11.247, -15.688], [1.41, 5.903, -15.651], [2.9, 8.059, -14.614], [-1.142, 6.705, -14.62], [-5.098, 5.414, -14.605], [-1.859, 9.08, -14.199], [-5.793, 7.74, -14.11], [-1.828, 2.298, -13.984], [-0.308, 4.464, -13.101], [-4.309, 3.234, -13.088], [0.556, 8.017, -12.924], [-7.321, 5.322, -12.845], [-3.296, 6.57, -12.812], [-4.168, 9.942, -12.804], [-5.967, 7.842, -11.729], [-1.827, 8.3, -11.588], [-2.377, 4.366, -11.575], [2.558, 7.934, -11.387], [-6.045, 3.796, -11.336], [-2.0, 2.151, -10.257], [-2.049, 6.236, -9.855], [2.057, 5.967, -9.857], [-6.006, 5.895, -9.824], [-1.97, 9.943, -9.636], [-0.132, 2.041, -8.447], [0.0, 6.011, -8.382], [-3.811, 1.999, -8.382], [-4.017, 6.03, -8.277], [-4.027, 9.955, -8.219], [-3.978, 3.972, -7.028], [-4.029, 7.981, -6.919], [-0.015, 0.058, -7.047], [-0.018, 3.98, -7.063], [0.055, 8.033, -7.043], [-6.002, 4.004, -5.748], [1.952, 4.0, -5.704], [2.018, 8.005, -5.715], [-1.989, 4.009, -5.724], [-1.964, 7.996, -5.727], [-2.001, 10.005, -4.164], [-6.003, 6.003, -4.164], [2.001, 6.003, -4.164], [-2.001, 2.001, -4.164], [-2.001, 6.003, -4.164], [0.0, 10.005, -2.616], [-4.002, 6.003, -2.616], [-4.002, 10.005, -2.616], [0.0, 2.001, -2.616], [0.0, 6.003, -2.616], [-4.002, 4.002, -1.308], [-4.002, 8.004, -1.308], [0.0, 0.0, -1.308], [0.0, 4.002, -1.308], [0.0, 8.004, -1.308], [-6.003, 4.002, 0.0], [2.001, 4.002, 0.0], [2.001, 8.004, 0.0], [-2.001, 4.002, 0.0], [-2.001, 8.004, 0.0], [-2.001, 10.005, 1.549], [-6.003, 6.003, 1.549], [2.001, 6.003, 1.549], [-2.001, 2.001, 1.549], [-2.001, 6.003, 1.549], [0.0, 10.005, 3.098], [-4.002, 6.003, 3.098], [-4.002, 10.005, 3.098], [0.0, 2.001, 3.098], [0.0, 6.003, 3.098], [-4.002, 4.002, 4.406], [-4.002, 8.004, 4.406], [0.0, 0.0, 4.406], [0.0, 4.002, 4.406], [0.0, 8.004, 4.406], [-6.016, 4.008, 5.707], [2.002, 3.935, 5.711], [2.002, 8.06, 5.709], [-1.988, 3.982, 5.704], [-2.002, 8.001, 5.744], [2.006, 5.999, 7.129], [-1.99, 5.957, 7.263], [-2.011, 10.042, 7.276], [-2.066, 2.036, 7.323], [-5.956, 5.955, 7.327], [0.079, 6.177, 8.748], [-4.081, 9.826, 8.766], [-0.012, 1.988, 8.843], [-3.932, 5.802, 8.86], [-4.072, 2.181, 8.877], [0.339, 4.273, 10.016], [3.632, 7.719, 10.045], [-3.876, 7.792, 10.081], [-0.132, 8.189, 10.092], [-4.0, 4.01, 10.618], [-5.789, 7.465, 11.38], [1.764, 8.448, 11.421], [-2.004, 7.963, 11.445], [-0.029, 2.011, 11.516], [-1.036, 4.374, 11.962], [-7.038, 3.68, 12.014], [-2.663, 2.822, 13.217], [-5.453, 5.183, 13.344], [-2.58, 9.589, 13.342], [1.281, 4.452, 13.469], [-1.587, 6.418, 13.474], [2.647, 7.753, 13.661], [0.008, 1.99, 14.493], [0.009, 8.567, 14.555], [-4.026, 7.237, 14.588], [-4.783, 2.872, 15.049], [-4.766, 9.502, 15.119], [-0.857, 4.179, 15.176], [-3.324, 5.045, 16.171], [0.697, 6.384, 16.178], [-7.261, 3.727, 16.214], [-2.223, 1.854, 16.385], [-2.218, 8.521, 16.402], [-6.23, 7.193, 16.415], [-4.723, 9.372, 17.524], [-4.724, 2.718, 17.473], [-0.743, 4.03, 17.536], [2.521, 7.654, 17.952], [-5.491, 4.992, 17.969], [-1.505, 6.314, 17.962], [-3.993, 7.162, 19.074], [0.006, 8.495, 19.047], [0.005, 1.814, 19.073], [-2.943, 3.975, 19.29], [1.067, 5.315, 19.274], [-2.926, 10.648, 19.281], [2.573, 7.479, 20.359], [-5.442, 4.816, 20.363], [-1.439, 6.152, 20.365], [-2.199, 1.75, 20.815], [-6.189, 7.094, 20.826], [-2.193, 8.45, 20.827]]}, "structure_relaxed_in_r2scan": {"lattice_angstrom": [[4.002, 8.004, 0.0], [-8.004, 4.002, 0.0], [2.949, 2.873, 37.805]], "species": ["Sc", "Sc", "Sc", "Sc", "Sc", "Sc", "Si", "Si", "Si", "Si", "Si", "Si", "Sc", "Sc", "Sc", "Sc", "Sc", "Sc", "P", "P", "P", "P", "P", "Sc", "In", "In", "In", "In", "P", "P", "P", "P", "P", "Ga", "Ga", "Ga", "Ga", "Ga", "P", "P", "P", "P", "P", "In", "In", "In", "In", "In", "P", "P", "P", "P", "P", "Ga", "Ga", "Ga", "Ga", "Ga", "P", "P", "P", "P", "P", "In", "In", "In", "In", "In", "P", "P", "P", "P", "P", "Ga", "Ga", "Ga", "Ga", "Ga", "P", "P", "P", "P", "P", "In", "In", "In", "In", "In", "P", "P", "P", "P", "P", "Ga", "Ga", "Ga", "Ga", "Ga", "P", "P", "P", "Sc", "P", "P", "Sc", "Sc", "Sc", "Sc", "Sc", "Sc", "Si", "Si", "Si", "Si", "Si", "Si", "Sc", "Sc", "Sc", "Sc", "Sc", "Sc", "Si", "Si", "Si", "Si", "Si", "Si", "Sc", "Sc", "Sc", "Sc", "Sc", "Sc", "Si", "Si", "Si", "Si", "Si", "Si"], "cartesian_positions_angstrom": [[0.367, 9.087, -15.872], [-3.644, 7.758, -15.853], [0.342, 2.416, -15.852], [-2.582, 4.526, -15.72], [-2.616, 11.272, -15.682], [1.412, 5.932, -15.659], [2.91, 8.054, -14.584], [-1.143, 6.704, -14.599], [-5.098, 5.421, -14.56], [-1.861, 9.081, -14.185], [-5.824, 7.792, -14.117], [-1.834, 2.298, -13.943], [-0.325, 4.489, -13.092], [-4.329, 3.252, -13.069], [0.548, 7.99, -12.9], [-7.302, 5.383, -12.826], [-3.318, 6.627, -12.802], [-4.196, 9.98, -12.778], [-5.982, 7.789, -11.731], [-1.815, 8.307, -11.575], [-2.43, 4.416, -11.562], [2.573, 7.932, -11.364], [-6.1, 3.766, -11.331], [-1.975, 2.171, -10.344], [-2.055, 6.244, -9.838], [2.076, 5.923, -9.885], [-6.029, 5.875, -9.843], [-1.962, 9.95, -9.626], [-0.149, 2.033, -8.446], [0.016, 6.0, -8.394], [-3.783, 2.0, -8.398], [-4.038, 6.022, -8.276], [-4.028, 9.933, -8.212], [-3.975, 3.964, -7.036], [-4.031, 7.969, -6.913], [-0.02, 0.048, -7.058], [-0.02, 3.972, -7.073], [0.063, 8.028, -7.066], [-6.006, 4.002, -5.748], [1.948, 3.999, -5.696], [2.017, 8.004, -5.71], [-1.991, 4.009, -5.717], [-1.958, 7.996, -5.728], [-2.001, 10.005, -4.164], [-6.003, 6.003, -4.164], [2.001, 6.003, -4.164], [-2.001, 2.001, -4.164], [-2.001, 6.003, -4.164], [0.0, 10.005, -2.616], [-4.002, 6.003, -2.616], [-4.002, 10.005, -2.616], [0.0, 2.001, -2.616], [0.0, 6.003, -2.616], [-4.002, 4.002, -1.308], [-4.002, 8.004, -1.308], [0.0, 0.0, -1.308], [0.0, 4.002, -1.308], [0.0, 8.004, -1.308], [-6.003, 4.002, 0.0], [2.001, 4.002, 0.0], [2.001, 8.004, 0.0], [-2.001, 4.002, 0.0], [-2.001, 8.004, 0.0], [-2.001, 10.005, 1.549], [-6.003, 6.003, 1.549], [2.001, 6.003, 1.549], [-2.001, 2.001, 1.549], [-2.001, 6.003, 1.549], [0.0, 10.005, 3.098], [-4.002, 6.003, 3.098], [-4.002, 10.005, 3.098], [0.0, 2.001, 3.098], [0.0, 6.003, 3.098], [-4.002, 4.002, 4.406], [-4.002, 8.004, 4.406], [0.0, 0.0, 4.406], [0.0, 4.002, 4.406], [0.0, 8.004, 4.406], [-6.018, 4.017, 5.7], [2.001, 3.946, 5.708], [2.002, 8.052, 5.704], [-1.988, 3.975, 5.7], [-2.002, 8.003, 5.742], [2.008, 6.0, 7.148], [-1.986, 5.952, 7.262], [-2.012, 10.048, 7.273], [-2.066, 2.022, 7.327], [-5.957, 5.966, 7.328], [0.076, 6.166, 8.756], [-4.074, 9.836, 8.774], [-0.011, 1.992, 8.83], [-3.932, 5.8, 8.847], [-4.076, 2.189, 8.866], [0.327, 4.239, 10.014], [3.625, 7.732, 10.073], [-3.879, 7.796, 10.074], [-0.151, 8.191, 10.085], [-3.996, 4.02, 10.617], [-5.792, 7.407, 11.354], [1.747, 8.487, 11.401], [-2.014, 7.942, 11.428], [-0.032, 2.013, 11.562], [-1.03, 4.371, 11.985], [-7.079, 3.672, 12.091], [-2.686, 2.805, 13.225], [-5.418, 5.2, 13.329], [-2.515, 9.549, 13.347], [1.314, 4.429, 13.466], [-1.578, 6.418, 13.478], [2.606, 7.743, 13.643], [-0.006, 1.989, 14.484], [0.013, 8.552, 14.52], [-4.013, 7.251, 14.568], [-4.77, 2.888, 15.052], [-4.746, 9.512, 15.12], [-0.848, 4.17, 15.173], [-3.31, 5.028, 16.169], [0.708, 6.362, 16.18], [-7.255, 3.724, 16.227], [-2.236, 1.854, 16.362], [-2.205, 8.526, 16.395], [-6.213, 7.204, 16.402], [-4.723, 9.376, 17.538], [-4.722, 2.71, 17.5], [-0.736, 4.018, 17.534], [2.522, 7.664, 17.952], [-5.492, 5.002, 17.969], [-1.501, 6.317, 17.958], [-3.987, 7.165, 19.099], [0.01, 8.498, 19.076], [0.012, 1.808, 19.092], [-2.958, 4.006, 19.253], [1.061, 5.346, 19.245], [-2.927, 10.684, 19.276], [2.566, 7.5, 20.358], [-5.443, 4.844, 20.367], [-1.437, 6.151, 20.368], [-2.199, 1.768, 20.816], [-6.195, 7.128, 20.837], [-2.198, 8.469, 20.846]]}}], "notes_on_the_results": {"notes": ["in cells 1, 2 and 4 the two interfaces together are rich in the semiconductor's anions, as the search could choose among a face's endings and add atoms; a real contact with fewer to draw on could have another barrier", "in 3 of its 4 cells the two crystals have mixed, so the interface isn't abrupt: the barrier there is that of the mixed layer found, and not of the contact's own crystal and face, and the interface energy includes the heat of that reaction, as far as this thin cell and short search let it go", "the search could add or remove atoms at the chemical potentials given, as if from a reservoir, and the interface energy includes what that gained; had the two crystals been their only source, with pure elements left over or the alloy's proportions shifted, the same cells would give 0.93 J/m², or less if those elements reacted in turn", "along (001) this ordered alloy is a stack of pure planes, and the search tried only three of each face's four endings, so which parent compound's layer meets the contact, and a surplus of up to a plane, may come from that limit or from only a slight preference"]}, "run_times": ["structure search with the learned potential PET-MAD, 5 runs (113 to 181 atoms): 541 to 803 s each on 16 vCPUs (AMD EPYC).", "r²SCAN relaxation in our DFT code, 4 runs (113 to 178 atoms): 60 to 285 s each on 16 vCPUs (AMD EPYC).", "r²SCAN single point in our DFT code (174 atoms): 619 s on 60 vCPUs (AMD EPYC).", "r²SCAN single point in our DFT code, 3 runs (113 to 178 atoms): 70 to 132 s each on 16 vCPUs (AMD EPYC)."]}